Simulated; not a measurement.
{"formula": "Ca4IrGa3", "space_group": "Pmm2", "property": "relaxed structure and formation energy", "method": {"name": "r²SCAN", "program": "dft", "known_error": "On alloys and other crystals with few anions or none in our tests, it missed measured formation enthalpies by 0.05 eV per atom and volumes by 1.5% on average. Its competing phases and elements may have used any of our builds. Put on one zero, their energies agreed within 0.13 meV per atom in nine of ten, but about one magnetic run in fifty ended in another state."}, "notes": ["A learned potential took the relaxation's first steps, and DFT finished it. No distortion of lower symmetry was looked for, except any that an order of spins or orbitals brings, so the crystal may be unstable against one.", "The values with spin–orbit coupling rest on a further run, with no atom moved. All the others leave it out.", "The hull is built from a list of measured and predicted phases of these elements, in the same method. Most of those were relaxed by a learned potential and then loosely by DFT, which in a few left the potential's cell as it was.", "In our tests the cohesive energies of 22 transition metals missed by 0.4 eV per atom on average, and a compound carries its elements' errors in proportion.", "The states at the Fermi level are averaged over about 0.1 eV.", "A label such as Ca1 counts that element's sites, in the structure's order.", "The formation energy is relative to fcc Ca, fcc Ir and α-Ga.", "Our list of phases has no other structure of this formula, so none was compared."], "values": {"formation_energy_eV_per_atom": -0.532, "energy_above_hull_meV_per_atom": 37, "cohesive_energy_eV_per_atom": 3.53, "band_gap_eV": 0.0, "states_at_fermi_level_per_eV_per_atom": 0.55, "unenhanced_sommerfeld_coefficient_mJ_per_K2_per_mol_of_atoms": 1.3, "density_g_per_cm3": 4.63, "volume_Å3_per_atom": 25.18, "magnetic_order": "none", "formation_energy_with_spin_orbit_eV_per_atom": -0.524, "band_gap_with_spin_orbit_eV": 0.0, "states_at_fermi_level_with_spin_orbit_per_eV_per_atom": 0.55, "dimensions_of_bonding": 3, "is_polar": true, "nearest_neighbours_Å": {"Ir–Ga": 2.45, "Ga–Ga": 2.58, "Ca–Ir": 2.96, "Ca–Ga": 3.06}, "neighbours": {"Ca1": "1 Ir at 3.16 Å, 6 Ga (4 at 3.19 and 2 at 3.25 Å) and 4 Ca at 3.75 Å", "Ca2": "7 Ga (6 at 3.15 and 1 at 3.30 Å) and 6 Ca at 3.91 Å", "Ca3": "2 Ir at 2.96 Å, 5 Ga (4 at 3.14 and 1 at 3.32 Å) and 6 Ca (2 at 3.68 and 4 at 3.91 Å)", "Ca4": "3 Ga (2 at 3.06 and 1 at 3.18 Å), 4 Ir at 3.18 Å and 6 Ca (2 at 3.68 and 4 at 3.75 Å)", "Ir": "2 Ga at 2.45 Å (121° apart) and 7 Ca (2 at 2.96, 1 at 3.16 and 4 at 3.18 Å)", "Ga1": "2 Ir at 2.45 Å (121° apart) and 7 Ca (2 at 3.06, 4 at 3.14 and 1 at 3.30 Å)", "Ga2 and Ga3": "2 Ga at 2.58 Å (112° apart) and 7 Ca at 3.15 to 3.32 Å"}, "lowest_mixture_of_other_formulas": [{"formula": "Ca3Ir2Ga3", "space_group": "Pnma", "share_of_atoms": 0.5, "formation_energy_eV_per_atom": -0.697, "structure_is_from": "the Materials Project"}, {"formula": "Ca8Ga7", "space_group": "P2_13", "share_of_atoms": 0.252, "formation_energy_eV_per_atom": -0.519, "structure_is_by_analogy": true}, {"formula": "Ca28Ga11", "space_group": "Imm2", "share_of_atoms": 0.248, "formation_energy_eV_per_atom": -0.362, "structure_is_from": "the Materials Project"}], "energy_above_that_mixture_meV_per_atom": 37}, "structure": {"cell": {"a": 4.306, "b": 4.272, "c": 10.95}, "sites": [["Ca", "1a", 0, 0, 0], ["Ca", "1b", 0, 0.5, 0.2996], ["Ca", "1c", 0.5, 0, 0.5254], ["Ca", "1d", 0.5, 0.5, 0.7992], ["Ir", "1a", 0, 0, 0.7116], ["Ga", "1b", 0, 0.5, 0.6012], ["Ga", "1c", 0.5, 0, 0.222], ["Ga", "1d", 0.5, 0.5, 0.0899]], "relaxed_in": "r²SCAN", "before_relaxation": {"source": "a calculated one from the Alexandria database", "space_group": "Pmm2", "cell": {"a": 4.247, "b": 4.333, "c": 11.078}, "sites": [["Ca", "1a", 0, 0, 0], ["Ca", "1b", 0, 0.5, 0.3033], ["Ca", "1c", 0.5, 0, 0.527], ["Ca", "1d", 0.5, 0.5, 0.801], ["Ir", "1a", 0, 0, 0.7142], ["Ga", "1b", 0, 0.5, 0.6021], ["Ga", "1c", 0.5, 0, 0.2263], ["Ga", "1d", 0.5, 0.5, 0.0899]]}}, "notes_on_the_results": {"notes": ["No moments survive from a start with parallel spins."]}, "run_times": {"relaxation_and_ground_state": ["The learned potential PET-MAD, first guess at the structure, which DFT may not use (8 atoms): 12 s on 4 vCPUs (AMD EPYC).", "r²SCAN single point, 4 runs (8 atoms): from 11 s (168 k-points, light settings) to 41 s (432 k-points) on 4 vCPUs (AMD EPYC), summing to 99 s.", "r²SCAN relaxation, 2 runs (8 atoms): 17 s (196 k-points, 8 steps) and 26 s (432 k-points, 6 steps) on 16 vCPUs (AMD EPYC).", "r²SCAN single point with band energies (8 atoms, 240 k-points, bands at 207 k-points): 13 s on 16 vCPUs (AMD EPYC).", "r²SCAN single point with density of states (8 atoms, 147 k-points, 1,176-point k-mesh for the density of states): 13 s on 16 vCPUs (AMD EPYC).", "r²SCAN+SOC single point with density of states (8 atoms, 147 k-points, 1,176-point k-mesh for the density of states): 56 s on 16 vCPUs (AMD EPYC).", "Together these used 41 vCPU-minutes."]}}